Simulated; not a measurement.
{"formula": "ScHfFeCo", "space_group": "F-43m", "property": "Bader charges", "method": {"name": "r²SCAN, with Bader's analysis of the density", "program": "our DFT code", "known_error": "In our tests on over 100 crystals, our DFT code's and VASP's mean charges of an element differed by 0.01 e in the median, and by about 0.3 e at most, in perchlorates, where our DFT code's match a calculation with all the electrons."}, "notes": ["A Bader charge is not an oxidation state: in a salt it's usually smaller, and in an alloy it also counts how the atoms share the space.", "Our own script averages the atoms' charges, and gives any maximum of the density on a bond between two like atoms of a non-metal or metalloid to those atoms.", "Electrons between the atoms, as in an electride, count as an atom's unless the density has a maximum there.", "The values leave out spin–orbit coupling.", "The remaining notes are on the crystal's structure and ground state.", "r²SCAN puts the magnetic metals Cr, Fe and Co too low in energy beside many of their compounds, so one that has been made can seem unstable, most of all where that element is among its competing phases.", "r²SCAN can give a metal moments that are too large, or that the real one lacks, and can choose the wrong order."], "caution": "The crystal's structure or ground state is in some doubt; see the notes after the results.", "structure": {"cell": {"a": 6.27}, "sites": [["Sc", "4a", 0, 0, 0], ["Hf", "4b", 0.5, 0.5, 0.5], ["Fe", "4c", 0.25, 0.25, 0.25], ["Co", "4d", 0.75, 0.75, 0.75]], "relaxed_in": "r²SCAN", "starting_structure": "a calculated one from the Alexandria database"}, "values": {"mean_charges_e": {"Sc": 1.44, "Hf": 1.19, "Fe": -1.29, "Co": -1.35}, "mean_basin_volumes_Å3": {"Sc": 10.2, "Hf": 14.8, "Fe": 18.3, "Co": 18.3}}, "ground_state": {"method": "r²SCAN", "program": "our DFT code", "energy_above_hull_meV_per_atom": 101, "magnetic_order": "antiferromagnetic"}, "notes_on_the_results": {"notes": ["The remaining notes are on the crystal's structure and ground state.", "In its magnetic order, a distortion strains the crystal by up to 1.1%, which is averaged out in the structure that is given."]}, "run_times": {"this_property": ["Our DFT code, r²SCAN single point with Bader charges (8 atoms, 720 k-points, spin-polarised): 2.8 min on 4 vCPUs (Intel Xeon)."]}}